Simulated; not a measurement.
{"formula": "NaLiCoBr4", "space_group": "I-4", "property": "band gap", "method": {"name": "HSE06, without phonons or spin–orbit coupling", "program": "dft", "known_error": "In our tests on 44 magnetic insulators of 3d metals, HSE06 missed the measured gap, mostly an edge of absorption, by 0.7 eV on average, and was usually too wide."}, "notes": ["The least direct gap is taken within one spin.", "Excitations within a partly filled d shell can absorb light far below this gap.", "Coordinates of k are in the reciprocal axes of the conventional cell.", "The remaining notes are on the crystal's structure and ground state.", "r²SCAN+U+rVV10 can choose the wrong magnetic order, or give one to a crystal that really has none."], "caution": "The crystal's structure or ground state is in some doubt; see the notes after the results.", "structure": {"cell": {"a": 6.711, "c": 8.945}, "sites": [["Na", "2a", 0, 0, 0], ["Li", "2b", 0, 0, 0.5], ["Co", "2c", 0, 0.5, 0.25], ["Br", "8g", 0.212, 0.2487, 0.3637]], "relaxed_in": "r²SCAN+U+rVV10 (U = 2.3 eV on Co)", "starting_structure": "a calculated one from the Alexandria database"}, "values": {"band_gap_eV": 4.09, "gap_type": "between opposite spins", "valence_top_at": "Γ", "conduction_bottom_at": "zone-boundary point k = (0.5, 0, 0.5)", "least_direct_gap_eV": 4.39, "least_direct_gap_at": "zone-boundary point k = (0.5, 0.5, 0)", "sizes_of_the_largest_moments_within_atomic_spheres_μB": {"Co": 2.63}}, "ground_state": {"method": "r²SCAN+U+rVV10", "program": "dft", "energy_above_hull_meV_per_atom": 65, "band_gap_eV": 3.13, "magnetic_order": "ferromagnetic", "kind_of_order_is_decided_in_this_method": false}, "notes_on_the_results": {"notes": ["The valence top is in the majority spin, and the conduction bottom in the other.", "The remaining notes are on the crystal's structure and ground state.", "The magnetic order is undecided, since the lowest states are too close to rank with confidence.", "The gap depends on the order: in r²SCAN+U+rVV10 and on the same k-points, another state, with opposed spins and no net moment, has a gap that is 0.09 eV wider."]}, "run_times": {"this_property": ["HSE06 single point with band energies (7 atoms, 3×3×3 k-mesh, bands at 6 k-points, spin-polarised): 32 s on 16 vCPUs (Intel Xeon)."]}}